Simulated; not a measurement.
{"formula": "Li2WO3(TeO3)", "space_group": "P2_1/c", "property": "the gap and the moments in a hybrid functional", "method": {"name": "a hybrid functional, starting from the crystal as relaxed in r²SCAN", "program": "dft", "settings": {"hybrid": "PBE0"}, "run_in": "PBE0", "as_run": ["The DFT code calculated the crystal as relaxed in r²SCAN, with no atom moved, in PBE0, which has 25% exact exchange at every range, with the rest of exchange and correlation from PBE."], "in_general": "Bands and any moments are made self-consistent in the hybrid from the ground state's magnetic order, with atoms held and without spin–orbit coupling. The less a crystal screens, the more exact exchange it needs. In our tests against 125 nonmagnetic solids' measured gaps, HSE06 was mostly nearer where PBE0 gave under 5 eV, which averaged 0.5 too wide. PBE0 was nearer above. Beyond 6.5 eV both fell short. The DFT code gives the levels and the moments, and our own scripts find the band edges among them."}, "notes": ["The DFT code calculated the crystal as relaxed in r²SCAN, with no atom moved, in PBE0, which has 25% exact exchange at every range, with the rest of exchange and correlation from PBE."], "values": {"band_gap_by_PBE0_in_eV": 5.67}, "structure": {"cell": {"a": 5.39, "b": 12.977, "c": 8.507, "beta": 124.83}, "sites": [["Li", "4e", 0.0423, 0.0674, 0.2391], ["Li", "4e", 0.262, 0.1449, 0.0192], ["W", "4e", 0.4756, 0.0926, 0.7567], ["Te", "4e", 0.1805, 0.7041, 0.932], ["O", "4e", 0.1582, 0.0564, 0.7629], ["O", "4e", 0.1928, 0.6924, 0.7092], ["O", "4e", 0.2214, 0.2486, 0.6917], ["O", "4e", 0.3058, 0.0211, 0.1622], ["O", "4e", 0.314, 0.0928, 0.5087], ["O", "4e", 0.3299, 0.6569, 0.4678]], "relaxed_in": "r²SCAN", "starting_structure": "a measured one from the Crystallography Open Database"}, "notes_on_the_results": {"notes": ["Band gap (PBE0): 5.67 eV, direct, at Γ. r²SCAN's own gap is 4.02 eV, from Γ to a point near k = (0.02, 0.06, −0.41), and its least direct gap is 4.04 eV. Here k is in the reciprocal axes of the conventional cell."]}, "run_times": {"this_calculation": ["PBE0 single point with band energies (40 atoms, 12 k-points, bands at 7 k-points): 85 s on 16 vCPUs (AMD EPYC)."]}}